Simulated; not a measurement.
{"formula": "Sc3Au4Ge2Si2", "space_group": "Immm", "property": "Bader charges", "method": {"name": "r²SCAN, with Bader's analysis of the density", "program": "our DFT code", "known_error": "In our tests on over 100 crystals, our DFT code's and VASP's mean charges of an element differed by 0.01 e in the median, and by about 0.3 e at most, in perchlorates, where our DFT code's match a calculation with all the electrons."}, "notes": ["A Bader charge is not an oxidation state: in a salt it's usually smaller, and in an alloy it also counts how the atoms share the space.", "Our own script averages the atoms' charges, and gives any maximum of the density on a bond between two like atoms of a non-metal or metalloid to those atoms.", "Electrons between the atoms, as in an electride, count as an atom's unless the density has a maximum there.", "The values leave out spin–orbit coupling."], "values": {"mean_charges_e": {"Sc": 1.6, "Au": -0.96, "Ge": -0.81, "Si": 0.32}, "mean_basin_volumes_Å3": {"Sc": 11.9, "Au": 21.9, "Ge": 22.5, "Si": 14.3}}, "structure": {"cell": {"a": 4.12, "b": 6.846, "c": 13.964}, "sites": [["Sc", "2a", 0, 0, 0], ["Sc", "4j", 0.5, 0, 0.3772], ["Au", "8l", 0, 0.2956, 0.3282], ["Ge", "4h", 0, 0.1855, 0.5], ["Si", "4i", 0, 0, 0.2164]], "relaxed_in": "r²SCAN", "starting_structure": "a calculated one from the Open Quantum Materials Database"}, "ground_state": {"method": "r²SCAN", "program": "our DFT code", "energy_above_hull_meV_per_atom": 80, "magnetic_order": "none"}, "run_times": {"this_property": ["Our DFT code, r²SCAN single point with Bader charges (11 atoms, 480 k-points): 38 s on 4 vCPUs (AMD EPYC)."]}}